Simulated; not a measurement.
{"formula": "CsRbTe5", "space_group": "Cm", "property": "spin–orbit splittings at the band edges", "method": {"name": "r²SCAN with spin–orbit coupling", "program": "dft", "known_error": "In our tests on 11 semiconductors with no atom heavier than tellurium, r²SCAN's split-off energies were typically 5% under the measured ones (in Carrier and Wei, arXiv:cond-mat/0403409), while its gaps are usually too narrow, and its spin splittings have had only one test against measurement (Sakano et al., arXiv:1205.3005)."}, "notes": ["The bands, and so the gap, were made self-consistent with spin–orbit coupling, with no atom moved.", "Coordinates of k are in the reciprocal axes of the conventional cell.", "The remaining notes are on the crystal's structure and ground state.", "Without spin–orbit coupling, a narrow gap in r²SCAN+rVV10 of a compound of Sb, Te, Hg or Tl can be too wide as well as too narrow."], "structure": {"cell": {"a": 11.929, "b": 9.25, "c": 5.778, "beta": 117.54}, "sites": [["Cs", "2a", 0, 0, 0], ["Rb", "2a", 0.3617, 0, 0.7152], ["Te", "2a", 0.6808, 0, 0.3587], ["Te", "4b", 0.0901, 0.2658, 0.6014], ["Te", "4b", 0.2742, 0.2619, 0.122]], "relaxed_in": "r²SCAN+rVV10", "starting_structure": "a calculated one from the Open Quantum Materials Database"}, "values": {"r²SCAN_gap_without_the_coupling_eV": 0.62, "r²SCAN_gap_with_the_coupling_eV": 0.54, "valence_top_at": "Γ", "conduction_bottom_at": "near k = (0.98, 0.35, −0.49)", "valence_spin_splitting_meV": 0, "valence_spin_splitting_coefficient_α_eV_Å": 0.06, "conduction_spin_splitting_meV": 21}, "ground_state": {"method": "r²SCAN+rVV10", "program": "dft", "energy_above_hull_meV_per_atom": 4, "magnetic_order": "none"}, "notes_on_the_results": {"notes": ["Without the coupling, neither edge is a threefold level that lies clear of the other bands, so no split-off energy is given.", "Spins at the valence edge: the band's two branches lie within 1 meV of each other. Near Γ they part by 2αk, with a linear coefficient α of 0.06 eV Å along [0 1 0] and next to nothing across it. The spins keep mostly to one axis, along [3 0 2]. Their component along it makes up 97% of their squared length, with each direction of k weighted by its splitting squared. Rashba's pattern makes up 63% of the spins' squared length, with the same weights.", "Spins at the conduction edge: the band's two branches lie 21 meV apart, with their spins roughly along [3 0 2]. The edge is a valley away from the k-points at which time reversal makes them meet, so it has no linear coefficient. Of such points the band comes nearest to the edge at the zone-boundary point k = (1, 0, −0.5), 43 meV higher, near which its branches part by 2αk, with α of 0.10 eV Å along [0 1 0], 0.08 roughly along [1 0 1], and next to nothing at right angles to both."]}, "run_times": {"this_property": ["r²SCAN single point, 2 runs (7 atoms): 13 s (32 k-points) and 24 s (147 k-points) on 4 vCPUs (Intel Xeon).", "r²SCAN single point with band energies (7 atoms, 105 k-points, bands at 163 k-points): 14 s on 16 vCPUs (Intel Xeon).", "r²SCAN single point with band energies, 3 runs (7 atoms, 105 k-points): from 25 s (bands at 17 k-points) to 64 s (bands at 51 k-points) on 4 vCPUs (Intel Xeon), summing to 2.1 min.", "r²SCAN+SOC single point with band energies (7 atoms, 72 k-points, with a search for the band edges over many further k-points): 26 s on 16 vCPUs (AMD EPYC).", "Together these used 22 vCPU-minutes."]}}